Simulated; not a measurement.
{"formula": "SnCl2", "space_group": "Pnma", "property": "refractive index and optical absorption", "method": {"name": "r²SCAN+rVV10 by independent particles, moved to HSE06's gap, without excitons, local fields, phonons or spin–orbit coupling", "program": "dft", "known_error": "In our tests on 54 crystals with direct gaps over 1.2 eV, it missed the refractive index measured below the gap by 3% on average, while Abbe numbers were about a quarter too high, and absorption near the edge was often only half the measured."}, "notes": ["Local fields would lower the index and the absorption most for light polarised perpendicular to its chains.", "The onsets share the error of HSE06's gap. In our tests on 31 oxides and halides of Zn, Cd, Ga, In, Ge, Sn or Sb, HSE06's gap was nearly always narrower than the measured one, by 0.55 eV on average.", "Coordinates of k are in the reciprocal axes of the conventional cell.", "The remaining notes are on the crystal's structure and ground state.", "The gap of a halide in r²SCAN+rVV10 is typically 25 to 35% too narrow, by our tests."], "caution": "Some of these results are doubtful; see the notes after them.", "values": {"refractive_index_at_long_wavelengths": 2.2, "electronic_permittivity": 4.85, "refractive_index_at_589_nm": 2.3, "refractive_index_at_589_nm_by_polarisation": {"along a": 2.29, "along b": 2.35, "along c": 2.25}, "birefringence_at_long_wavelengths": 0.093, "birefringence_at_589_nm": 0.104, "abbe_number": 18, "onset_of_direct_absorption_at_1_per_μm_eV": 4.16, "onset_above_band_gap_eV": 0.26, "onset_of_direct_absorption_at_10_per_μm_eV": 4.4, "direct_absorption_at_589_nm_per_μm": 0, "efficiency_of_an_ideal_solar_cell_0.5_μm_thick_by_direct_absorption_percent": 0.0}, "structure": {"cell": {"a": 7.827, "b": 4.316, "c": 9.304}, "sites": [["Sn", "4c", 0.2306, 0.25, 0.0708], ["Cl", "4c", 0.0226, 0.25, 0.8479], ["Cl", "4c", 0.1431, 0.25, 0.4222]], "relaxed_in": "r²SCAN+rVV10", "starting_structure": "a calculated one from the Materials Project"}, "ground_state": {"method": "r²SCAN+rVV10", "program": "dft", "energy_above_hull_meV_per_atom": 0, "magnetic_order": "none"}, "notes_on_the_results": {"notes": ["Every transition is moved up by 0.56 eV, which makes the least direct gap 4.16 eV, as in HSE06. The band gap in HSE06 is 3.91 eV, and without phonons nothing is absorbed between the two.", "The transition across r²SCAN+rVV10's least direct gap, at a point near k = (0.43, 0, 0.22), is weak: its Kane energy 2|p|²/m is 0.49 eV, as a mean over polarisations (0.07 along a, 0.00 along b and 1.4 along c). That is summed over the 2 transitions within about 0.03 eV of the lowest. The first transition at that point whose mean Kane energy is 1 eV or more lies 0.30 eV higher.", "Some polarisation reaches 1 per μm at 4.16 eV, and at 4.41 eV all of them do, a spread of 0.25 eV. By axis, it is first reached at 4.22 eV along a, 4.41 eV along b and 4.16 eV along c.", "Up to 11 eV, the mean ε₂, smoothed by 0.1 eV, has a peak of 11 at 6.0 eV.", "Spin–orbit coupling, which is left out, narrows the least direct gap by 0.06 eV, and may move the onsets by as much.", "The remaining notes are on the crystal's structure and ground state.", "The crystal's relaxation began in space group P2_1/c with 24 atoms in the primitive cell, and ended within 0.03 Å of the higher symmetry of space group Pnma."]}, "run_times": {"this_property": ["HSE06 single point with band energies (12 atoms, 20 k-points, bands at 6 k-points): 12 s on 16 vCPUs (AMD EPYC).", "r²SCAN+rVV10 single point with independent-particle optics (12 atoms, 60 k-points, 30-point k-mesh for the optics, 113 bands, k·p interpolation between the k-points): 44 s on 4 vCPUs (AMD EPYC).", "r²SCAN+rVV10 single point with independent-particle optics (12 atoms, 60 k-points, 1 k-point for the optics, 29 empty bands): 24 s on 4 vCPUs (AMD EPYC).", "Together these used 7.7 vCPU-minutes."]}}